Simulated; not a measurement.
{"formula": "La2N2Te", "space_group": "C2/c", "property": "Bader charges", "method": {"name": "r²SCAN, with Bader's analysis of the density", "program": "our DFT code", "known_error": "In our tests on over 100 crystals, our DFT code's and VASP's mean charges of an element differed by 0.01 e in the median, and by about 0.3 e at most, in perchlorates, where our DFT code's match a calculation with all the electrons."}, "notes": ["A Bader charge is not an oxidation state: in a salt it's usually smaller, and in an alloy it also counts how the atoms share the space.", "Our own script averages the atoms' charges, and gives any maximum of the density on a bond between two like atoms of a non-metal or metalloid to those atoms.", "The values leave out spin–orbit coupling."], "caution": "The crystal's structure or ground state is in some doubt; see the notes after the results.", "structure": {"cell": {"a": 14.882, "b": 4.364, "c": 6.896, "beta": 100.18}, "sites": [["La", "8f", 0.1545, 0.2212, 0.1512], ["N", "8f", 0.2258, 0.3705, 0.5306], ["Te", "4e", 0, 0.7254, 0.25]], "relaxed_in": "r²SCAN", "starting_structure": "a calculated one from the Alexandria database"}, "values": {"mean_charges_e": {"La": 1.76, "N": -1.14, "Te": -1.25}, "mean_basin_volumes_Å3": {"La": 21.2, "N": 13.7, "Te": 40.3}}, "ground_state": {"method": "r²SCAN", "program": "our DFT code", "energy_above_hull_meV_per_atom": 32, "magnetic_order": "none"}, "notes_on_the_results": {"notes": ["The remaining notes are on the crystal's structure and ground state.", "Without spin–orbit coupling, a narrow gap in r²SCAN of a compound of Sb, Te, Hg or Tl can be too wide as well as too narrow."]}, "run_times": {"this_property": ["Our DFT code, r²SCAN single point with Bader charges (10 atoms, 200 k-points): 21 s on 4 vCPUs (AMD EPYC)."]}}